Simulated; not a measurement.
{"formula": "Ca2MgFeO6", "space_group": "C2/m", "property": "phonon spectrum", "method": {"name": "harmonic phonons by finite displacements in r²SCAN+U", "program": "Our DFT code for the forces and phonopy 4.13 for the interpolation, with our own scripts for the force constants and sums", "known_error": "In our tests of r²SCAN, 11 of 136 crystals with a measured structure had an imaginary mode, and in 7 crystals whose lowest mode was at 20i to 73i cm⁻¹, VASP's lay within 9 cm⁻¹ of it."}, "notes": ["The force constants are from frozen waves at 8 distinct wavevectors, on a superlattice that is at least 10 Å across.", "Its magnetic state has less symmetry than its space group, as has any distortion that comes with it, which can split modes, and where it makes two kinds of one named point, the softer is listed.", "The electrons are smeared by 0.15 eV, which weakens any anomaly that comes from the Fermi surface.", "The zone's boundary is listed only where a wave doubles the cell.", "r²SCAN can invent an imaginary mode in a magnetic metal: in our test it gave a stable ferromagnet (hcp Co) a large one, in two programs.", "The k-points can move a metal's low modes far: in our tests a denser mesh raised one by half in one metal, and made a large imaginary one real in another.", "The dispersion's lines are in the reciprocal axes of the conventional cell, and run from Γ up to the wave that doubles the primitive cell. A point with * is interpolated, which is least sure for the lowest branches, and can make a real mode imaginary. The moments make some equivalent directions unlike. Each line is only one of those, and its indices don't say which.", "A negative frequency is an imaginary one.", "Wavevectors q are in the reciprocal axes of the conventional cell.", "The remaining notes are on the crystal's structure and ground state.", "r²SCAN+U can choose the wrong magnetic order, or give one to a crystal that really has none."], "caution": "Some of these results are doubtful; see the notes after them.", "values": {"has_imaginary_modes": true, "most_imaginary_frequency_cm-1": -93, "most_imaginary_at": "q = (1, 0, 0)", "highest_frequency_cm-1": 734, "optical_frequencies_at_gamma_cm-1": [64, 67, 143, 171, 175, 177, 190, 218, 220, 232, 238, 279, 309, 312, 321, 373, 377, 387, 416, 418, 443, 558, 573, 599, 612, 629, 734], "frequencies_at_zone_boundary_cm-1": {"q = (1, 0, 0)": [-93, 74, 135, 137, 153, 160, 166, 171, 187, 194, 214, 244, 267, 284, 302, 316, 334, 347, 348, 385, 397, 398, 423, 454, 548, 583, 599, 614, 627, 675], "q = (1/2, 1/2, 0)": [65, 92, 110, 119, 148, 155, 157, 176, 185, 212, 214, 224, 257, 278, 309, 329, 336, 340, 349, 372, 383, 383, 408, 418, 556, 571, 588, 604, 666, 682], "q = (0, 0, 1/2)": [75, 86, 103, 111, 131, 155, 158, 161, 167, 184, 214, 227, 234, 281, 322, 326, 332, 338, 354, 362, 379, 390, 392, 436, 558, 567, 590, 608, 670, 687], "q = (1, 0, 1/2)": [77, 94, 101, 105, 137, 154, 155, 159, 185, 195, 204, 221, 235, 297, 313, 321, 334, 350, 353, 355, 382, 394, 406, 427, 555, 573, 596, 605, 673, 689], "q = (1/2, 1/2, 1/2)": [97, 105, 116, 122, 126, 132, 160, 172, 178, 218, 226, 240, 241, 259, 287, 318, 330, 344, 358, 368, 384, 392, 424, 458, 541, 596, 603, 611, 616, 666]}, "dispersion_cm-1": {"(ζ, 0, 0)": {"ζ = 0": [0, 0, 0, 64, 67, 143, 171, 175, 177, 190, 218, 220, 232, 238, 279, 309, 312, 321, 373, 377, 387, 416, 418, 443, 558, 573, 599, 612, 629, 734], "ζ = 1/2*": [-75, 76, 93, 121, 126, 153, 155, 167, 174, 190, 208, 236, 242, 269, 295, 312, 328, 349, 359, 372, 396, 397, 419, 440, 562, 566, 602, 614, 629, 713], "ζ = 1": [-93, 74, 135, 137, 153, 160, 166, 171, 187, 194, 214, 244, 267, 284, 302, 316, 334, 347, 348, 385, 397, 398, 423, 454, 548, 583, 599, 614, 627, 675]}, "(0, ζ, 0)": {"ζ = 0": [0, 0, 0, 64, 67, 143, 171, 175, 177, 190, 218, 220, 232, 238, 279, 309, 312, 321, 373, 377, 387, 416, 418, 443, 558, 573, 599, 612, 629, 734], "ζ = 1/2*": [77, 85, 107, 124, 147, 152, 164, 170, 201, 202, 210, 236, 270, 276, 280, 312, 343, 344, 350, 364, 395, 396, 416, 421, 554, 568, 595, 606, 644, 689], "ζ = 1": [-93, 74, 135, 137, 153, 160, 166, 171, 187, 194, 214, 244, 267, 284, 302, 316, 334, 347, 348, 385, 397, 398, 423, 454, 548, 583, 599, 614, 627, 675]}, "(0, 0, ζ)": {"ζ = 0": [0, 0, 0, 64, 67, 143, 171, 175, 177, 190, 218, 220, 232, 238, 279, 309, 312, 321, 373, 377, 387, 416, 418, 443, 558, 573, 599, 612, 629, 734], "ζ = 5/24*": [-34, 67, 83, 104, 107, 156, 156, 162, 170, 185, 196, 228, 233, 244, 299, 317, 324, 331, 362, 375, 380, 409, 411, 443, 560, 567, 597, 611, 638, 722], "ζ = 1/4*": [-28, 78, 89, 111, 118, 155, 158, 160, 166, 185, 193, 225, 234, 251, 303, 320, 328, 334, 358, 372, 379, 406, 408, 442, 561, 565, 596, 610, 642, 717], "ζ = 1/2": [75, 86, 103, 111, 131, 155, 158, 161, 167, 184, 214, 227, 234, 281, 322, 326, 332, 338, 354, 362, 379, 390, 392, 436, 558, 567, 590, 608, 670, 687]}}, "density_of_states": {"bin_width_cm-1": 40, "percent_of_modes": [0, 2, 8, 10, 10, 9, 5, 6, 10, 11, 6, 1, 0, 3, 6, 5, 3, 2, 0], "percent_imaginary": 0.6}, "mean_frequency_cm-1": null, "zero_point_energy_meV_per_atom": null, "vibrational_entropy_J_per_K_mol_atoms": null, "isochoric_heat_capacity_J_per_K_mol_atoms": null}, "structure": {"cell": {"a": 9.26, "b": 5.334, "c": 5.394, "beta": 125.38}, "sites": [["Ca", "4i", 0.2489, 0, 0.7428], ["Mg", "2a", 0, 0, 0], ["Fe", "2d", 0, 0.5, 0.5], ["O", "4i", 0.2629, 0, 0.1918], ["O", "8j", 0.0377, 0.26, 0.3015]], "relaxed_in": "r²SCAN+U (U = 2.5 eV on Fe)", "starting_structure": "a calculated one from the Alexandria database"}, "ground_state": {"method": "r²SCAN+U", "program": "our DFT code", "energy_above_hull_meV_per_atom": 109, "magnetic_order": "ferromagnetic"}, "notes_on_the_results": {"notes": ["The imaginary modes weren't calculated again with more k-points, although too few can make one where the bands are steep.", "There are imaginary modes at 1 of the 8 wavevectors that were calculated. The lowest calculated mode is 93i cm⁻¹ at the zone-boundary point q = (1, 0, 0). It has 64% of its kinetic energy on O and 36% on Ca. O moves furthest. So the crystal, as calculated, would distort at 0 K, unless zero-point motion prevents it. Heat can make such a structure stable, which harmonic phonons can't show.", "The sums over the modes don't count as values, since they need every mode to be real. With every imaginary mode, which is 0.6% of all, taken as a real one of the same size, the sums over the zone give a mean frequency of 322 cm⁻¹, a zero-point energy of 59.8 meV per atom, and at 298 K an entropy of 21.2 and a heat capacity of 20.0 J/(K·mol of atoms). The lowest gap in the spectrum runs from 458 to 541 cm⁻¹.", "It's calculated as a metal, without LO–TO splitting, so if the real crystal has a gap, the top of each band of modes may be too low.", "The forces are those of its calculated ferromagnetic order at 0 K.", "The remaining notes are on the crystal's structure and ground state.", "The crystal's relaxation began in space group I4/m with 10 atoms in the primitive cell, and didn't keep that symmetry.", "The ground state's Fermi level lies about 0.4 eV below a gap of about 1.0 eV, with 1 hole between them for every 10 atoms.", "The crystal comes out as a metal with its U, which suits insulators: a U favours moments, and an order of charges or orbitals that would open a gap can be missed."]}, "run_times": {"this_property": ["Our DFT code, r²SCAN+U single point, 151 runs (spin-polarised): from 71 s (40 atoms, 128 k-points) to 6.9 min (80 atoms, 64 k-points) on 16 vCPUs, summing to 7.7 h.", "phonopy, phonon spectrum and thermal properties from given force constants (10 atoms): 2 s on 4 vCPUs (Intel Xeon).", "phonopy, phonon density of states from given force constants (10 atoms): 2 s on 4 vCPUs (Intel Xeon).", "phonopy, phonon dispersion from given force constants (10 atoms): 2 s on 4 vCPUs (Intel Xeon).", "Together these used 123 vCPU-hours."]}}